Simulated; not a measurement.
{"formula": "VRh4Pt", "space_group": "Cmmm", "property": "optical response and colour of a metal", "method": {"name": "r²SCAN", "program": "dft", "known_error": "In our tests on 21 metals, its reflectance near 633 nm missed the measured one by 4 percentage points in the median, but by 19 to 28 in copper, TiN and AuAl₂, and in an earlier test by 38 in VN."}, "notes": ["The spectrum is that of independent particles, without local fields or spin–orbit coupling. The free electrons' damping isn't calculated, but taken as 0.1 eV. The transitions between bands are smeared by 0.1 eV, and their lifetimes, which would smooth peaks and dips, are left out.", "A reflectance is a flat surface's at normal incidence, and the colour is that of its mirror reflection in daylight. They and ε are means over polarisations. The film is free-standing and has that mean ε, and the sunlight is AM1.5G. The sphere is far smaller than the wavelength, and a value for a range is a mean over photon energy.", "The lowest plasmon is taken as the first energy at which ε₁ rises through zero with an ε₂ under 2, or under 5 if that zero is sharp. The strongest peak of energy loss can lie far higher. Over 8 eV ε₁ often grazes zero, so the plasmon can be many eV wide, and another zero could have counted. Its energy hasn't been tested against measurement."], "structure": {"cell": {"a": 3.799, "b": 11.324, "c": 3.848}, "sites": [["V", "2a", 0, 0, 0], ["Rh", "4i", 0, 0.3403, 0], ["Rh", "4j", 0, 0.167, 0.5], ["Pt", "2c", 0.5, 0, 0.5]], "relaxed_in": "r²SCAN", "starting_structure": "a calculated one from the Alexandria database"}, "values": {"unscreened_plasma_energy_of_free_electrons_eV": 5.42, "least_unscreened_plasma_energy_over_polarisations_eV": 4.44, "polarisation_of_plasmon_and_onset": "along c", "lowest_plasmon_eV": 9.25, "interband_onset_eV": null, "reflectance_percent": {"450 nm": 75, "550 nm": 75, "633 nm": 76, "650 nm": 77}, "permittivity_at_633_nm": {"ε1": -27, "ε2": 46}, "interband_ε2": {"0.5 eV": 146, "0.75 eV": 117, "1 eV": 87, "1.25 eV": 89, "1.5 eV": 72, "2 eV": 43, "3 eV": 20, "5 eV": 4.5}, "plasmonic_quality_−ε1/ε2_at_633_nm": 0.59, "colour_CIELAB": {"L*": 90, "a*": 1, "b*": 1, "C*": 1}, "sunlight_absorbed_by_an_opaque_piece_percent": 23, "daylight_through_a_10_nm_film_percent": 8, "width_of_hyperbolic_range_eV": 0.0, "absorption_of_a_small_sphere_in_water_um2_per_um3": {"400 to 700 nm": 6.4, "700 to 1350 nm": 1.8}, "mean_interband_ε2_from_800_to_2500_nm": 99}, "ground_state": {"method": "r²SCAN", "program": "dft", "energy_above_hull_meV_per_atom": 5, "magnetic_order": "none"}, "notes_on_the_results": {"notes": ["The free electrons' plasma energy is 5.42 eV (5.4 along a, 4.4 along b and 6.3 along c). The plasmon is given for light polarised along c, where the crystal conducts best. With the transitions between bands, the lowest plasmon lies at 9.25 eV, where that polarisation's ε₁ rises through zero and ε₂, with the free electrons' part, is 1.6.", "For light polarised along c, the ε₂ of the transitions between bands is already over 1 at 0.3 eV, the lowest energy that is looked at, so no onset is given. A clear window, in which it stays under 1 just above the plasmon, is looked for only where the plasmon lies under 5 eV.", "At 633 nm, depending on the polarisation, it reflects 76% along a, 78% along b and 76% along c, a contrast of 2 points.", "The absorption of a small sphere of it in water has no strong, clear peak between 0.5 and 5 eV, but rises to 79 μm² per μm³ by 5 eV. The sphere's plasmon needs ε₁ near −3.5 and a small ε₂.", "From 0.38 eV to 0.79 eV, ε₁ is negative for one polarisation and positive for another, and that is the widest of several such stretches. But to count as hyperbolic it has to be larger in size than ε₂ in both, and no such range is 0.05 eV wide. Within that stretch it comes nearest at 0.59 eV, where ε is −31 + 152i along a, 44 + 157i along b and −116 + 135i along c."]}, "run_times": {"this_property": ["r²SCAN single point with independent-particle optics (6 atoms, 756 k-points, 378-point k-mesh for the optics, 109 bands, k·p interpolation between the k-points): 1.7 min on 4 vCPUs (AMD EPYC)."]}}